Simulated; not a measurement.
{"formula": "KSb5S8", "space_group": "Pc", "property": "effective masses", "method": {"name": "r²SCAN+rVV10 without spin–orbit coupling or phonons, as the bare bands' conductivity masses, averaged over each edge's carriers at 300 K", "program": "The DFT code and BoltzTraP2 26.3.1", "known_error": "We have no test on bands as narrow as its holes', whose masses depend strongly on the functional, and whose real carriers often hop as small polarons, while in our tests the electrons' masses of 12 semiconductors were 8% off HSE06's."}, "notes": ["A carrier's mass is the harmonic mean over directions.", "The distance to the next band is the least at one k-point, among the states within 0.1 eV of the edge.", "Spin–orbit coupling on its heavy atoms can change the masses markedly.", "Coordinates of k are in the reciprocal axes of the conventional cell.", "The remaining notes are on the crystal's structure and ground state.", "The gap in r²SCAN+rVV10 is typically 20 to 30% too narrow, by our tests."], "structure": {"cell": {"a": 8.183, "b": 19.437, "c": 12.074, "beta": 131.16}, "sites": [["K", "2a", 0, 0.0507, 0], ["K", "2a", 0.0763, 0.441, 0.2703], ["Sb", "2a", 0.0549, 0.1294, 0.734], ["Sb", "2a", 0.2591, 0.2606, 0.2551], ["Sb", "2a", 0.2812, 0.2274, 0.5612], ["Sb", "2a", 0.4449, 0.3709, 0.0579], ["Sb", "2a", 0.4847, 0.0457, 0.4684], ["Sb", "2a", 0.5005, 0.4574, 0.7193], ["Sb", "2a", 0.6723, 0.1505, 0.2956], ["Sb", "2a", 0.68, 0.214, 0.0029], ["Sb", "2a", 0.8725, 0.2888, 0.8129], ["Sb", "2a", 0.9149, 0.3519, 0.5328], ["S", "2a", 0.0357, 0.1587, 0.2137], ["S", "2a", 0.0596, 0.4011, 0.8543], ["S", "2a", 0.077, 0.1105, 0.5429], ["S", "2a", 0.0961, 0.4606, 0.5517], ["S", "2a", 0.2483, 0.2781, 0.7317], ["S", "2a", 0.2973, 0.2243, 0.0818], ["S", "2a", 0.413, 0.0817, 0.9563], ["S", "2a", 0.4718, 0.4033, 0.2644], ["S", "2a", 0.513, 0.3423, 0.6034], ["S", "2a", 0.5118, 0.0355, 0.2797], ["S", "2a", 0.5509, 0.4927, 0.0547], ["S", "2a", 0.6286, 0.1972, 0.4648], ["S", "2a", 0.6517, 0.1661, 0.8058], ["S", "2a", 0.8562, 0.323, 0.0057], ["S", "2a", 0.8681, 0.0172, 0.6853], ["S", "2a", 0.914, 0.2936, 0.3518]], "relaxed_in": "r²SCAN+rVV10", "starting_structure": "a calculated one from the Materials Project"}, "values": {"electron_mass_mₑ": 1.2, "electron_masses_by_direction_mₑ": {"at 19° from c": 0.67, "at 19° from the normal to the bc plane": 1.5, "along b": 4.5}, "electron_density_of_states_mass_mₑ": 1.9, "effective_density_of_conduction_states_at_300_K_per_cm3": 6.5e+19, "conduction_bottom_at": "near k = (0.17, 0.03, 0.15)", "distance_to_the_next_conduction_band_eV": 0.0, "hole_mass_mₑ": 5.0, "hole_masses_by_direction_mₑ": {"at 20° from [101]": 2.3, "at 8° from [10−1]": 9.3, "along b": 15}, "hole_density_of_states_mass_mₑ": 6.2, "effective_density_of_valence_states_at_300_K_per_cm3": 3.9e+20, "valence_top_at": "near k = (0.26, 0, 0.16)", "distance_to_the_next_valence_band_eV": 0.0}, "ground_state": {"method": "r²SCAN+rVV10", "program": "dft", "energy_above_hull_meV_per_atom": 0, "magnetic_order": "none"}, "run_times": {"this_property": ["r²SCAN+rVV10 single point with band energies, 7 runs (56 atoms, 8 k-points): from 32 s (bands at 2 k-points) to 18 min (bands at 320 k-points) on 16 vCPUs, summing to 54 min.", "BoltzTraP2, band interpolation and Boltzmann transport (56 atoms, 16 bands, 539 irreducible k-points): 9 s on 4 vCPUs (AMD EPYC).", "Together these used 14 vCPU-hours."]}}